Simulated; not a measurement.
{"formula": "Mg2NF", "space_group": "I4_1/amd", "property": "point defect", "of": {"defect": "Li on Mg's site"}, "method": {"name": "HSE06 supercell at one k-point, with the atoms held where r²SCAN left them after a search in PBEsol, and corrected for its size", "program": "VASP 6.6.1, with our DFT code for the band gap and the permittivities, and pydefect 0.10.1 for the correction", "known_error": "Only two deep acceptors' levels were checked, which were 0.06 and 0.13 eV deeper than measured; it binds localised holes less deeply than our study in r²SCAN, by up to 2 eV in the widest gaps."}, "notes": ["Charges from +1 to −1 were calculated, in a supercell of 72 atoms whose images lie 10.1 Å apart. There, at one mean-value k-point, away from Γ, VASP relaxed ten defect structures with PBEsol, and then, with r²SCAN, the best at each charge that the defect held. A relaxation stops, often at its first step in the second functional, once it is predicted to gain under 4 meV more in the first or 8 meV in the second, and that gain is counted. One that runs out of steps may have up to 50 meV left. The size correction (after Kumagai and Oba) uses a static permittivity of 9.0 to 12.5 by axis.", "Only the nearest neighbours are listed, so longer bonds may be left out.", "The remaining notes are on the crystal's structure and ground state.", "The gap in r²SCAN is typically 20 to 30% too narrow, by our tests."], "caution": "Some of these results are doubtful; see the notes after them.", "structure": {"origin_choice": 2, "cell": {"a": 4.173, "c": 10.054}, "sites": [["Mg", "8e", 0, 0.25, 0.0874], ["N", "4a", 0, 0.75, 0.125], ["F", "4b", 0, 0.25, 0.375]], "relaxed_in": "r²SCAN", "starting_structure": "a calculated one from the Materials Project"}, "values": {"host_band_gap_eV": 3.6, "stable_charges": [0, -1], "further_charges_may_be_stable": true, "transition_levels": [{"charges": "0/-1", "above_valence_band_eV": 0.66, "below_conduction_band_eV": 2.94}]}, "ground_state": {"method": "r²SCAN", "program": "our DFT code", "energy_above_hull_meV_per_atom": 4, "magnetic_order": "none"}, "notes_on_the_results": {"notes": ["VASP then ran HSE06 on three of the defect's structures and on the perfect cell, with the atoms held. Those are the states that were stable in r²SCAN or might become so, and the hybrid hasn't tested any other charge. The valence-band top is the perfect cell's highest level, moved by r²SCAN's step from its k-point to the true top, and the gap of 3.6 eV is HSE06's by our DFT code.", "As the Fermi level rises through the gap, the defect's charge goes from 0 to −1. (0/−1) lies 0.66 eV above the valence-band top and 2.94 eV below the conduction-band bottom. No positive state was found to be stable in the gap (but no starting structure put a second hole into the first one's distortion).", "Counting from the valence-band top, the study from r²SCAN's energies, in the same gap, has (0/−1) at 1.16 eV. That study's energy at a charge of 0 isn't plain r²SCAN's, whose self-interaction tends to spread a carrier. The trapped hole's energy is taken from its orbital, as calculated in the same structure without that carrier.", "At a charge of −1, it has 2 F at 2.18 Å, 3 N at 2.18 to 2.20 Å and 2 Mg at 2.63 Å, where Mg had 3 N at 2.13 Å, 2 F at 2.12 Å and 2 Mg at 2.73 Å. At a charge of 0, with one unpaired electron and 65% of the atoms' spin on one N, it has 2 F at 2.06 to 2.19 Å and 3 N at 2.12 to 2.39 Å, where Mg had 3 N at 2.13 Å and 2 F at 2.12 Å.", "With self-interaction taken out, the study in r²SCAN traps a hole 1.16 eV from the valence-band top, at a charge of 0. Methods can differ by half an eV or more on such a carrier, even on one structure.", "HSE06 often makes so wide a gap too narrow, by a few tenths of an eV or, in the widest, by over 2 eV, so levels may lie further from one edge or both than is given, and one just inside the true gap may be missed."]}, "run_times": {"this_property": ["Our DFT code, r²SCAN single point (8 atoms, 128 k-points): 5 s on 4 vCPUs (AMD EPYC).", "Our DFT code, HSE06 single point with band energies (8 atoms, 147 k-points, bands at 2 k-points): 20 s on 16 vCPUs (AMD EPYC).", "Our DFT code, r²SCAN single point with band energies (8 atoms, 243 k-points, bands at 4 k-points): 4 s on 4 vCPUs (AMD EPYC).", "Our DFT code, r²SCAN DFPT Γ-point phonons, permittivity and Born charges with their ground state (8 atoms, 200 k-points, further k-points of its own for the field's response): 12 s on 16 vCPUs (AMD EPYC).", "pydefect, finite-size charge corrections, 17 runs: 2 to 3 s each on 4 vCPUs, summing to 39 s.", "Its runs, timed or not, include those on the perfect crystal, and the semilocal search for the defect's structures."]}}